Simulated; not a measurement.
{"formula": "Dy6Cu16Al7", "space_group": "Fm-3m", "property": "Bader charges", "method": {"name": "r²SCAN, with Bader's analysis of the density", "program": "our DFT code", "known_error": "In our tests on ten compounds of lanthanides with 4f in the core, our DFT code's charge on the lanthanide was 0.03 to 0.08 e higher than VASP's, and no other element's differed by more."}, "notes": ["Sites are numbered by element in the order of the structure's list, and are given only where an element's atoms differ by 0.05 e or more.", "A Bader charge is not an oxidation state: in a salt it's usually smaller, and in an alloy it also counts how the atoms share the space.", "Our own script averages the atoms' charges, and gives any maximum of the density on a bond between two like atoms of a non-metal or metalloid to those atoms.", "The remaining notes are on the crystal's structure and ground state.", "Dy is calculated as trivalent, with its 4f electrons held in the core, so their moment and levels are left out. Its PAW file is pslibrary's, regenerated with an added f projector that was set by agreement with VASP."], "caution": "Some of these results are doubtful; see the notes after them.", "values": {"mean_charges_e": null}, "structure": {"cell": {"a": 12.24}, "sites": [["Dy", "24e", 0.2838, 0, 0], ["Cu", "32f", 0.1225, 0.1225, 0.1225], ["Cu", "32f", 0.3262, 0.3262, 0.3262], ["Al", "4a", 0, 0, 0], ["Al", "24d", 0, 0.25, 0.25]], "relaxed_in": "r²SCAN", "starting_structure": "a calculated one from the Materials Project"}, "ground_state": {"method": "r²SCAN", "program": "our DFT code", "energy_above_hull_meV_per_atom": 0, "magnetic_order_without_4f_moments": "ferromagnetic", "kind_of_order_is_decided_in_this_method": false}, "notes_on_the_results": {"notes": ["A run for this analysis departs from the ground state's: a moment differs by 0.67 μB. So one of the two isn't converged, or they are in different states. For that reason its figures, which follow, don't count as the crystal's values.", "Bader charges, in e, as each element's mean: Dy +1.40, Cu −0.97 and Al +1.02.", "The density has maxima away from the nuclei, whose 0.14 electrons per formula unit belong to no atom.", "Where an element's atoms differ, their charges by site are: Cu1 −0.79, Cu2 −1.14, Al1 +1.22 and Al2 +0.99.", "The atoms' regions have mean volumes, in Å³, of: Dy 17.9, Cu 17.2 and Al 10.6.", "The remaining notes are on the crystal's structure and ground state.", "DFT often gives a metal weak moments, outside its 4f shells, that the real one lacks, so this one's may not be real. In the real crystal, ordered 4f spins can induce such weak moments, and set their order."]}, "run_times": {"this_property": ["Our DFT code, r²SCAN single point with Bader charges (29 atoms, 6×6×6 k-mesh, spin-polarised): 96 s on 16 vCPUs (Intel Xeon)."]}}